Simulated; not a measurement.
{"property": "core-level binding energies and their shifts (XPS)", "surface": "amorphous HfO₂ with 6.7 F per nm²", "species": "AlMe2Cl (chlorodimethylaluminium), adsorbed whole. Its Cl is bonded to 1 Hf of the surface; its Al is bonded to 1 O of the surface.", "structure_from": "r²SCAN+rVV10 in our DFT code relaxed it, after a search with a learned potential. It's the lowest structure found in which the adsorbate stays whole, and its reactions, which may lead lower, weren't searched for. In that functional it lies at -2.03 eV from the clean slab and the free adsorbate.", "series": ["Core levels after adsorption of the methylaluminium chlorides on amorphous HfO₂ with 6.7 F per nm², changing the number of Cl", "Core levels after adsorption of compounds of Al on amorphous HfO₂ with 6.7 F per nm², changing the ligands", "Core levels after adsorption of AlMe2Cl on amorphous HfO₂, changing how the surface is ended"], "slab": "The slab was cut from a glass that the learned potential PET-MAD-S 1.6 quenched from the melt, and that r²SCAN+rVV10 relaxed to zero stress. Its lower part is held, and carries three split water molecules. That potential placed the water, and annealed the slab, and r²SCAN+rVV10 then chose among several forms. The top's F atoms took the places of the hydroxyls from four split water molecules. Here its cell has 55 O, 28 Hf, 8 F, 12 H, Al, 2 C and Cl in all, on 1.19 nm², which makes 0.84 of the added species per nm². This is one patch of 1.2 nm² of one glass, whose sites differ from each other and from other patches'. The clean face is metastable, as a rearranged form of a slab of 97 atoms lies about 0.3 eV lower in r²SCAN+rVV10.", "definition": "A binding energy is the energy that takes one electron out of that atom's core shell, with the other electrons relaxed and the nuclei held, as in the main line of an X-ray photoelectron spectrum (XPS). It counts from the clean face's vacuum level, with the substrate's own lines held where they are on the clean face, as spectra are aligned in practice. A measured spectrum counts from the sample's Fermi level, and so lies several eV lower, so it's the distances between the lines here, the substrate's included, that compare with one. A shift is this line less the other, so that a positive one is a higher binding energy. Its initial-state part is the change in the depth of the shell's Kohn–Sham level without a hole, and its final-state part is the rest, which is negative where the hole is better screened. Satellites, multiplets and vibrations are left out.", "method": "Plane-wave PAW DFT in VASP 6.6.1, in r²SCAN, HSE06 and PBEsol, all on that one structure, with a cutoff of 450 eV, real-space projectors, Gaussian smearing of 0.05 eV, the Γ point, and the Coulomb kernel cut off across the vacuum. The PAW files are O, Hf_sv_GW, F, H, Al_GW, C and Cl_GW. Each energy is the difference of two self-consistent total energies, with and without the hole (ΔSCF). The hole is spherical and has no spin, and the rest of the core is frozen. The runs have no spin. The electron leaves the slab. Our own classical correction turns the thin slab, with a hole in every cell, into a thick solid with one hole. It treats the hole as a charge in a layered dielectric (after Komsa and Pasquarello, Phys. Rev. Lett. 110, 095505, 2013), whose permittivity is the slab's own answer to a field in r²SCAN. With a hole the bands' fillings are held, with few or no empty bands, so VASP's warnings of too few bands and of their order are expected. The energy is minimised until a step gains under 3 meV, or for at most 16 steps (twice, if those still gain over 30), in PBEsol from the ground state's orbitals, and then in each other functional from the last one's. That aims at the state which grows out of the ground state, though where the hole pulls an empty level down, electrons can drift into it. Charges are Bader's, from critic2, and count the hole's own. They're only a rough guide to a shift, since a hole makes its atom's basin swell, and the border between two atoms of one element moves easily. So a species' gain of Bader electrons overstates what the hole draws from the slab, most of all where its atom is bonded to the surface. A bond here is a distance within about 0.4 Å of the sum of two covalent radii.", "scale": "The calculation gives only differences, so each functional is made to match one measured line of each element, which no shift depends on: Al 2p3/2 at 72.7 eV from the Fermi level in aluminium (as given by Preobrajenski et al., 2021), with HSE06 made to match r²SCAN on AlCl3 gas instead; Cl 2p3/2 at 207.39 eV in HCl gas (as given by Beach, 1985); C 1s at 290.84 eV in CH4 gas (as given by Wang and Chong, 2025); Hf 4f7/2 at 14.2 eV from the Fermi level in hafnium (as given by the X-Ray Data Booklet), with HSE06 made to match r²SCAN on HfCl4 gas instead; O 1s at 539.9 eV in H2O gas (as given by Ozaki et al., 2016). ", "known_errors": "Our lab check was on OH, water and small molecules on oxides, half of them on TiO₂. r²SCAN missed 14 measured shifts between two lines of one element in one sample by 0.30 eV on average, or 11% of their mean size (HSE06 by 0.31 eV and PBEsol by 0.29 eV), and by 1.1 at most, and had the right sign in 14 of the 14 of 0.2 eV or more. It missed 4 distances between lines of unlike elements by 0.34 eV on average, or 0.16% (HSE06 by 0.26 eV and PBEsol by 0.53 eV), and by 0.5 at most. That met our own marks. It had no case like this one, with such a species on this sort of substrate, so these values' errors may be larger. A transition metal's own line in a compound is less sure: r²SCAN missed 6 measured shifts of Ti, Cr, Fe and Co between gases by 0.45 eV on average, or 18% (HSE06 by 0.30 eV). The scale of Al and Hf is set in a metallic crystal, and carries over to other materials less well. On such scales r²SCAN's binding energies of gases were off from measurements by -0.1 to +0.1 eV for Sn, -1.2 to -0.3 eV for Ti, -1.1 to -0.3 eV for Cr, +0.3 to +0.4 eV for Fe and +0.2 to +0.9 eV for Co (at most 0.3%), and no other element was tested. A distance between such a line and another element's has that error too, and shifts between like compounds should be surer. On the molecules by which we chose the PAW files, r²SCAN's shifts differed on average from those of all-electron PySCF, whose whole core relaxes, by 0.15 eV for Al (6%; 6 molecules; 0.09 eV in the final-state part alone), 0.09 eV for Cl (3%; 7 molecules; 0.03 eV in the final-state part alone), 0.05 eV for C (1%; 10 molecules; 0.03 eV in the final-state part alone), 0.04 eV for Hf (2%; 3 molecules; 0.25 eV in the final-state part alone) and 0.03 eV for O (2%; 8 molecules; 0.05 eV in the final-state part alone). In tests on a few insulators and semiconductors, a line moved by 0.03 eV on average and 0.16 at most with the holes twice as far apart, at the same coverage (21 holes, in PBEsol); by 0.03 eV on average and 0.10 at most with a thicker slab (9 holes, in PBEsol); by 0.01 eV on average and 0.08 at most with a finer k-mesh (15 holes, in PBEsol); by 0.03 eV on average and 0.13 at most with a cutoff of 600 eV and exact projectors (9 holes, in r²SCAN). Between our thin slabs of one compound, the distance of the substrate's own lines from each other varies by up to about 0.4 eV (0.7 in SrTiO₃). No shift of a surface species from a free molecule was checked against measurements, and such a one also has the error of the face's vacuum level. The lines are for this coverage, and include the field of the species in the other cells. In three PBEsol tests outside metals, a quarter of the coverage moved a line by 0.14 to 0.37 eV, or 14 to 27% of the species' change to the vacuum level. A line also depends on its structure: bonds 0.02 Å shorter moved one molecule's Hf 4f by 0.22 eV.", "substrate": {"about": "Its own lines are of a hole on one atom near the clean slab's middle, which is only 7 Å under its outermost atoms, moved by their initial-state shifts to the mean of that element's atoms there.", "binding_energy_eV": {"Hf 4f7/2": {"r²SCAN": 21.88, "HSE06": 21.89, "PBEsol": 21.55}, "O 1s": {"r²SCAN": 535.63, "HSE06": 535.63, "PBEsol": 535.78}}, "standard_deviation_of_those_atoms'_levels_in_r²SCAN_eV": {"Hf": 0.26, "O": 0.31}, "electronic_permittivity_in_the_slab's_middle_in_r²SCAN": 4.3, "change_of_the_vacuum_level_from_the_clean_face's_in_r²SCAN_eV": 0.22}, "lines": [{"line": "Al 2p3/2", "atom": "Al1", "which_is": "Al in AlMe2Cl, bonded to 2 C and Cl, and to O of the surface", "atoms_like_it_with_itself": 1, "bond_lengths_ang": {"C": [1.93, 1.97], "Cl": [2.28], "surface O": [1.88]}, "height_over_the_clean_face's_outermost_heavy_atom_ang": -1.2, "binding_energy_eV": {"r²SCAN": 78.84, "HSE06": 78.81, "PBEsol": 78.7}, "shifts": [{"from": "free AlMe2Cl's Al bonded to 2 C and Cl", "eV": {"r²SCAN": -1.62, "HSE06": -1.62, "PBEsol": -1.67}, "initial-state_part_in_r²SCAN_eV": -0.28, "final-state_part_in_r²SCAN_eV": -1.34}], "in_r²SCAN": {"bader_charge_without_and_with_the_hole_e": [2.32, 2.43], "species'_gain_of_bader_electrons_with_the_hole": 0.2, "correction_for_the_hole's_images_already_included_eV": 2.71}}, {"line": "Cl 2p3/2", "atom": "Cl2", "which_is": "Cl in AlMe2Cl, bonded to Al, and to Hf of the surface", "atoms_like_it_with_itself": 1, "bond_lengths_ang": {"Al": [2.28], "surface Hf": [2.66]}, "height_over_the_clean_face's_outermost_heavy_atom_ang": -1.1, "binding_energy_eV": {"r²SCAN": 204.7, "HSE06": 204.71, "PBEsol": 204.65}, "shifts": [{"from": "free AlMe2Cl's Cl bonded to Al", "eV": {"r²SCAN": -0.66, "HSE06": -0.62, "PBEsol": -0.71}, "initial-state_part_in_r²SCAN_eV": 0.76, "final-state_part_in_r²SCAN_eV": -1.42}], "in_r²SCAN": {"bader_charge_without_and_with_the_hole_e": [-0.78, -0.01], "species'_gain_of_bader_electrons_with_the_hole": 0.15, "correction_for_the_hole's_images_already_included_eV": 2.68}}, {"line": "C 1s", "atom": "C3", "which_is": "C in AlMe2Cl, bonded to 3 H and Al", "atoms_like_it_with_itself": 1, "bond_lengths_ang": {"H": [1.09, 1.09, 1.1], "Al": [1.93]}, "height_over_the_clean_face's_outermost_heavy_atom_ang": -0.3, "binding_energy_eV": {"r²SCAN": 288.26, "HSE06": 288.31, "PBEsol": 288.35}, "shifts": [{"from": "free AlMe2Cl's C bonded to 3 H and Al", "eV": {"r²SCAN": -1.64, "HSE06": -1.64, "PBEsol": -1.65}, "initial-state_part_in_r²SCAN_eV": -0.52, "final-state_part_in_r²SCAN_eV": -1.12}], "in_r²SCAN": {"bader_charge_without_and_with_the_hole_e": [-0.73, -1.39], "species'_gain_of_bader_electrons_with_the_hole": 0.1, "correction_for_the_hole's_images_already_included_eV": 2.84}}, {"line": "C 1s", "atom": "C4", "which_is": "C in AlMe2Cl, bonded to 3 H and Al", "atoms_like_it_with_itself": 1, "bond_lengths_ang": {"H": [1.09, 1.1, 1.1], "Al": [1.97]}, "height_over_the_clean_face's_outermost_heavy_atom_ang": -0.6, "binding_energy_eV": {"r²SCAN": 288.73, "HSE06": 288.78, "PBEsol": 288.77}, "shifts": [{"from": "free AlMe2Cl's C bonded to 3 H and Al", "eV": {"r²SCAN": -1.18, "HSE06": -1.16, "PBEsol": -1.22}, "initial-state_part_in_r²SCAN_eV": 0.05, "final-state_part_in_r²SCAN_eV": -1.23}], "in_r²SCAN": {"bader_charge_without_and_with_the_hole_e": [-0.77, -1.38], "species'_gain_of_bader_electrons_with_the_hole": 0.11, "correction_for_the_hole's_images_already_included_eV": 2.78}}, {"line": "Hf 4f7/2", "atom": "Hf5", "which_is": "surface Hf bonded to 5 O and F, and to Cl of the species", "atoms_like_it_with_itself": 1, "bond_lengths_ang": {"O": [1.99, 2.02, 2.1, 2.29, 2.56], "F": [2.09], "species Cl": [2.66]}, "height_over_the_clean_face's_outermost_heavy_atom_ang": -3.3, "binding_energy_eV": {"r²SCAN": 22.71, "HSE06": 22.74, "PBEsol": 22.3}, "shifts": [{"from": "the substrate's own line", "eV": {"r²SCAN": 0.82, "HSE06": 0.86, "PBEsol": 0.74}, "initial-state_part_in_r²SCAN_eV": 0.78, "final-state_part_in_r²SCAN_eV": 0.04}], "in_r²SCAN": {"bader_charge_without_and_with_the_hole_e": [2.63, 2.75], "correction_for_the_hole's_images_already_included_eV": 2.41}}, {"line": "O 1s", "atom": "O6", "which_is": "surface O bonded to 3 Hf, and to Al of the species", "atoms_like_it_with_itself": 1, "bond_lengths_ang": {"Hf": [2.19, 2.21, 2.29], "species Al": [1.88]}, "height_over_the_clean_face's_outermost_heavy_atom_ang": -3.1, "binding_energy_eV": {"r²SCAN": 536.63, "HSE06": 536.65, "PBEsol": 536.7}, "shifts": [{"from": "the substrate's own line", "eV": {"r²SCAN": 1.0, "HSE06": 1.03, "PBEsol": 0.92}, "initial-state_part_in_r²SCAN_eV": 0.79, "final-state_part_in_r²SCAN_eV": 0.21}], "in_r²SCAN": {"bader_charge_without_and_with_the_hole_e": [-1.48, -0.9], "correction_for_the_hole's_images_already_included_eV": 2.45}}], "agreement_of_the_functionals": {"shifts_whose_sign_they_agree_on": 6, "shifts_whose_sign_they_disagree_on": 0, "their_mean_span": "0.08 eV, or 7% of the shifts' mean size"}, "clean_face's_top_atoms'_binding_energies_in_r²SCAN_eV": ["Hf bonded to 5 O and F, 3.2 Å deep: 22.53", "O bonded to 3 Hf, 2.7 Å deep: 535.73", "Hf bonded to 6 O and F, 3.5 Å deep: 22.35", "Hf bonded to 5 F and O, 1.8 Å deep: 23.44", "Hf bonded to 3 O and 4 F, 2.7 Å deep: 22.87", "Hf bonded to 4 O and 2 F, 3.4 Å deep: 22.77"], "structure": {"about": "In Å, with z along the outward normal. The atoms with lines are numbered, and the rest of the species and the slab's nearest atoms follow.", "cell_ang": [[11.045, 0.0, 0.0], [-0.301, 10.819, 0.0], [0.0, 0.0, 24.0]], "atoms": ["Al1 0.00 0.00 0.00", "Cl2 -1.48 1.74 0.10", "C3 1.63 0.55 0.88", "C4 -1.01 -1.58 0.61", "Hf5 -2.36 0.55 -2.11", "O6 -0.18 -0.07 -1.87", "H -0.52 -2.53 0.42", "H -2.04 -1.64 0.23", "H -1.11 -1.50 1.70", "H 1.37 0.79 1.92", "H 2.11 1.44 0.46", "H 2.37 -0.24 0.90", "O -3.13 -0.15 -3.81", "O -1.31 1.95 -3.12", "F -3.98 0.31 -0.81", "O -3.69 2.15 -2.41", "Hf 0.33 -2.05 -2.66", "Hf 0.64 1.28 -3.42", "F 3.81 2.83 -0.54", "O -1.85 -1.93 -2.51", "O -0.30 -3.82 -1.79", "F -6.78 0.20 -0.79", "O 1.63 -0.71 -3.67", "O 2.48 1.40 -2.39", "O 2.18 -2.01 -1.54", "O -0.17 0.38 -5.13", "Hf -2.71 3.40 -3.80", "Hf -2.30 -4.00 -2.16", "Hf -5.49 1.81 -1.47", "F -4.29 -3.46 -1.61", "O -5.72 0.39 -2.90", "Hf -2.42 -1.87 -4.65", "Hf 2.87 3.51 -2.28", "O -3.25 2.03 -5.21"]}, "run_times": ["the ground state of a slab in VASP, in PBEsol and then r²SCAN and then HSE06, with its answer to a field (107 atoms): 1,747 s on 16 vCPUs (AMD EPYC).", "a core hole of a slab in VASP, in PBEsol and then r²SCAN and then HSE06, 6 runs (107 atoms): 1,271 to 2,135 s each on 16 vCPUs (AMD EPYC, Intel Xeon)."]}